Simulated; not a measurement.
{"formula": "Ba4CaTe5", "space_group": "R-3m", "property": "dielectric response", "method": {"name": "r²SCAN perturbation theory for the field, and r²SCAN+rVV10 finite displacements for the vibrations, at 0 K", "program": "dft", "known_error": "In our tests against measurements, in r²SCAN, electronic permittivities of main-group and closed-shell compounds were typically 4% too high (65 crystals), and static ones under 20 were 4% off (85, mostly measured at room temperature)."}, "notes": ["The indices and the reflectance, at normal incidence, hold well below the gap and above the vibrations, and the polarisability is by Clausius and Mossotti's relation. A single permittivity is a mean over directions, and the single index and the reflectance follow from the mean electronic permittivity. The principal indices are listed lowest first, and the birefringence is their spread.", "Tensors have x along a and y in the plane of a and b, and a Born tensor is that of the atom at its site's listed position, with a row for each direction of the field. An element's sites are numbered in the structure's order.", "The listed frequencies are harmonic, at Γ and transverse, with each degenerate set given once. Stability away from Γ wasn't calculated.", "The values leave out spin–orbit coupling.", "The remaining notes are on the crystal's structure and ground state.", "The gap in r²SCAN+rVV10 is typically 20 to 30% too narrow, by our tests.", "With spin–orbit coupling a gap in r²SCAN+rVV10 is usually too narrow, so it needn't be nearer the real one than the gap without."], "values": {"static_permittivity": 11.3, "electronic_permittivity": 5.53, "ionic_permittivity": 5.78, "refractive_index": 2.35, "principal_refractive_indices": [2.349, 2.349, 2.359], "birefringence": 0.009, "reflectance_below_the_gap": 0.163, "electronic_polarisability_Å3_per_formula_unit": 58.6, "static_permittivity_tensor": [[11.3, 0, 0], [0, 11.3, 0], [0, 0, 11.3]], "electronic_permittivity_tensor": [[5.52, 0, 0], [0, 5.52, 0], [0, 0, 5.56]], "born_charges_e": [{"site": "Ba1", "mean": 2.53, "tensor": [[2.48, 0, 0], [0, 2.48, 0], [0, 0, 2.63]]}, {"site": "Ba2", "mean": 2.54, "tensor": [[2.5, 0, 0], [0, 2.5, 0], [0, 0, 2.63]]}, {"site": "Ca", "mean": 2.37, "tensor": [[2.54, 0, 0], [0, 2.54, 0], [0, 0, 2.04]]}, {"site": "Te1", "mean": -2.53, "tensor": [[-2.49, 0, 0], [0, -2.49, 0], [0, 0, -2.63]]}, {"site": "Te2", "mean": -2.53, "tensor": [[-2.49, 0, 0], [0, -2.49, 0], [0, 0, -2.63]]}, {"site": "Te3", "mean": -2.46, "tensor": [[-2.52, 0, 0], [0, -2.52, 0], [0, 0, -2.34]]}], "infrared_active_frequencies_cm-1": [40, 54, 73, 91, 95, 100, 106, 134, 134, 188], "permittivity_that_each_adds": [0.0, 0.02, 0.07, 0.2, 0.36, 2.41, 1.44, 1.18, 0.02, 0.07], "other_optical_frequencies_cm-1": [37, 51, 66, 89, 93, 98, 126, 141], "highest_polar_longitudinal_frequency_cm-1": 194}, "structure": {"cell": {"a": 4.863, "c": 59.753}, "sites": [["Ba", "6c", 0, 0, 0.2012], ["Ba", "6c", 0, 0, 0.3963], ["Ca", "3a", 0, 0, 0], ["Te", "3b", 0, 0, 0.5], ["Te", "6c", 0, 0, 0.0975], ["Te", "6c", 0, 0, 0.3051]], "relaxed_in": "r²SCAN+rVV10", "starting_structure": "a calculated one from the Alexandria database"}, "ground_state": {"method": "r²SCAN+rVV10", "program": "dft", "energy_above_hull_meV_per_atom": 18, "magnetic_order": "none"}, "notes_on_the_results": {"notes": ["Of the 5.78 that the ions add to the mean permittivity, 2.41 comes from the vibration at 100 cm⁻¹ (kinetic energy 52% Te and 47% Ba), 1.44 from that at 106 cm⁻¹ (61% Te and 35% Ba) and 1.18 from that at 134 cm⁻¹ (81% Ca and 19% Te). The lowest vibration that adds 0.1 or more is at 91 cm⁻¹ (58% Te and 40% Ba), and adds 0.20. The polar vibrations' mean frequency, weighted by what each adds and taken over inverse squares, is 106 cm⁻¹.", "The lowest optical vibration's kinetic energy is 55% Ba and 45% Te, and the highest one's 85% Ca and 12% Te.", "The structure's symmetry forbids piezoelectricity."]}, "run_times": {"this_property": ["r²SCAN+rVV10 finite-difference Γ-point phonons with their ground state (10 atoms, 49 k-points): 64 s on 16 vCPUs (Intel Xeon).", "r²SCAN DFPT permittivity and Born charges with their ground state (10 atoms, 49 k-points, further k-points of its own for the field's response): 45 s on 16 vCPUs (AMD EPYC).", "Together these used 29 vCPU-minutes."]}}